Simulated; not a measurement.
{"formula": "Pd6B", "space_group": "Fddd", "property": "electric field gradients and quadrupole couplings", "method": {"name": "r²SCAN", "program": "our DFT code", "known_error": "In our tests on 74 crystals, 83 quadrupole couplings of various elements lay typically 10% from the measured ones, and within 25% four times in five, though small ones can be far off."}, "notes": ["The gradients are for atoms at rest. Vzz is the tensor's principal value of largest size. A coupling is the size of eQVzz/h, for the isotope's tabulated quadrupole moment Q (Stone, IAEA, INDC(NDS)-0833, 2021). A site's number counts its element's sites in the structure's order."], "caution": "Some of these results are doubtful; see the notes after them.", "structure": {"origin_choice": 2, "cell": {"a": 5.707, "b": 8.013, "c": 17.149}, "sites": [["Pd", "16f", 0.125, 0.3811, 0.125], ["Pd", "32h", 0.1202, 0.3747, 0.7896], ["B", "8a", 0.125, 0.125, 0.125]], "relaxed_in": "r²SCAN", "starting_structure": "a calculated one from the Materials Project"}, "values": {"sites": {"Pd1": {"Vzz_1e21_V_per_m2": 4.45, "asymmetry": 0.15, "isotope": "105Pd", "quadrupole_coupling_size_MHz": 70.9, "highest_NQR_line_MHz": 21.2}, "Pd2": {"Vzz_1e21_V_per_m2": 3.94, "asymmetry": 0.07, "isotope": "105Pd", "quadrupole_coupling_size_MHz": 62.8, "highest_NQR_line_MHz": 18.8}, "B": {"Vzz_1e21_V_per_m2": -0.07, "asymmetry": 0.28, "Vzz_axis": "along b (towards a neighbouring Pd)", "isotope": "11B", "quadrupole_coupling_size_MHz": 0.068, "highest_NQR_line_MHz": 0.034}}}, "ground_state": {"method": "r²SCAN", "program": "our DFT code", "energy_above_hull_meV_per_atom": 0, "magnetic_order": "none"}, "notes_on_the_results": {"notes": ["By Löwdin's projections, B's p orbital along the axis of Vzz holds 0.79 electrons, and the two across it 0.78 each on average. These counts move charge from anions to cations, so they compare only between sites with like neighbours, and to about 0.03 electron. In our tests an imbalance of under 0.2 electron followed the gradient poorly.", "The gradient at Pd1 and Pd2 is what is left of large parts that cancel. In our repeats of gradients over 0.3 × 10²¹ V/m² that passed our other checks, our DFT code's and VASP's sizes differed by over a quarter at 3 of 36 sites of Pd and 12 of 55 of Pt.", "At Pd1 and Pd2, a coarser mesh of k-points may change the gradient by up to a quarter, or by 0.04 × 10²¹ V/m² where it is small."]}, "run_times": {"this_property": ["Our DFT code, r²SCAN single point with electric field gradients, 2 runs (14 atoms): 11 s (432 k-points) and 16 s (1,008 k-points) on 16 vCPUs (AMD EPYC).", "Our DFT code, r²SCAN single point (14 atoms, 432 k-points): 21 s on 16 vCPUs (AMD EPYC).", "Together these used 13 vCPU-minutes."]}}